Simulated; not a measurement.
{"formula": "AuSb", "space_group": "Fm-3m", "property": "plasma frequency and Fermi velocity", "method": {"name": "r²SCAN", "program": "The DFT code and BoltzTraP2 26.3.1", "known_error": "In our tests on 28 metals, its plasma frequencies missed the measured ones by 13% in the median and were mostly too high, most of all in the magnets Fe and FeSn, at 1.7 and 2.6 times the measured."}, "notes": ["BoltzTraP2 interpolated the bands from 145 irreducible k-points. The sums over the Fermi surface are at 300 K, without spin–orbit coupling. The plasma frequency is Drude's, unscreened. All electrons are taken to have one mean free path λ, which isn't calculated. Correlations that make electrons heavier are left out."], "structure": {"cell": {"a": 5.7}, "sites": [["Au", "4a", 0, 0, 0], ["Sb", "4b", 0.5, 0.5, 0.5]], "relaxed_in": "r²SCAN", "starting_structure": "a calculated one from the Alexandria database"}, "values": {"plasma_frequency_eV": 9.98, "rms_fermi_velocity_1e5_m_per_s": 13.8, "resistivity_times_mean_free_path_1e-16_ohm_m2": 7.01}, "ground_state": {"method": "r²SCAN", "program": "dft", "energy_above_hull_meV_per_atom": 27, "magnetic_order": "none"}, "notes_on_the_results": {"notes": ["On their own k-mesh, these sums have 0.46 states per eV and atom at the Fermi level.", "The remaining notes are on the crystal's structure and ground state.", "The crystal's relaxation began in space group Pnma with 8 atoms in the primitive cell, and ended within 0.03 Å of the higher symmetry of space group Fm-3m."]}, "run_times": {"this_property": ["r²SCAN single point with band energies, 3 runs (2 atoms, 1,024 k-points): from 8 s (bands at 72 k-points) to 10 s (bands at 320 k-points) on 4 vCPUs (Intel Xeon), summing to 27 s.", "BoltzTraP2, band interpolation and Boltzmann transport, 2 runs (2 atoms, 4 bands): 9 s (72 irreducible k-points) and 10 s (145 irreducible k-points) on 4 vCPUs (AMD EPYC).", "Together these used 3.1 vCPU-minutes."]}}